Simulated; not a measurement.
{"formula": "TmHO", "space_group": "F-43m", "property": "refractive index and optical absorption", "method": {"name": "r²SCAN by independent particles, moved to HSE06's gap, without excitons, local fields, phonons or spin–orbit coupling", "program": "our DFT code", "known_error": "We have no test with 4f electrons held in the core, and in our tests on 54 other crystals with direct gaps over 1.2 eV, it missed the refractive index measured below the gap by 3% on average."}, "notes": ["The 4f electrons of Tm are held in the core, so every transition from or to them is missing, and the real crystal can absorb light below these onsets.", "Coordinates of k are in the reciprocal axes of the conventional cell.", "The remaining notes are on the crystal's structure and ground state.", "Tm is calculated as trivalent, with its 4f electrons held in the core, so their moment and levels are left out. Its PAW file is pslibrary's, regenerated with an added f projector that was set by agreement with VASP.", "Tm's empty 4f level may really lie below the conduction band, and narrow the gap.", "The gap in r²SCAN is usually too narrow, unless a real 4f level lies inside it."], "values": {"refractive_index_at_long_wavelengths": 2.03, "electronic_permittivity": 4.11, "refractive_index_at_589_nm": 2.07, "abbe_number": 33, "onset_of_direct_absorption_at_1_per_μm_eV": 5.66, "onset_above_band_gap_eV": 0.56, "onset_of_direct_absorption_at_10_per_μm_eV": 5.66, "direct_absorption_at_589_nm_per_μm": 0, "efficiency_of_an_ideal_solar_cell_0.5_μm_thick_by_direct_absorption_percent": 0.0}, "structure": {"cell": {"a": 5.162}, "sites": [["Tm", "4a", 0, 0, 0], ["O", "4c", 0.25, 0.25, 0.25], ["H", "4d", 0.75, 0.75, 0.75]], "relaxed_in": "r²SCAN", "starting_structure": "a calculated one from the Alexandria database"}, "ground_state": {"method": "r²SCAN", "program": "our DFT code", "energy_above_hull_meV_per_atom": 0, "magnetic_order_without_4f_moments": "none"}, "notes_on_the_results": {"notes": ["Every transition is moved up by 0.82 eV, which makes the least direct gap 5.66 eV, as in HSE06. The band gap in HSE06 is 5.10 eV, and without phonons nothing is absorbed between the two.", "The transition across r²SCAN's least direct gap, at a point near k = (0.51, 0.01, 0.01), is allowed: its Kane energy 2|p|²/m is 4.57 eV, as a mean over polarisations.", "Up to 13 eV, the mean ε₂, smoothed by 0.1 eV, has 5 peaks, of which the lowest in energy and the most prominent are 4.6 at 5.9 eV, 5.7 at 7.7 eV, 6.4 at 10.3 eV and 4.8 at 12.4 eV.", "The onsets share the error of HSE06's gap. In our tests on crystals other than halides to which it gave 4 to 6 eV, HSE06 missed 14 measured band gaps by 0.4 eV on average, nearly always too narrow, and 28 edges of absorption by as much, either way."]}, "run_times": {"this_property": ["Our DFT code, HSE06 single point with band energies (3 atoms, 5×5×5 k-mesh, bands at 6 k-points): 19 s on 16 vCPUs (Intel Xeon).", "Our DFT code, r²SCAN single point with independent-particle optics (3 atoms, 8×8×8 k-mesh, 23 bands, k·p interpolation between the k-points): 13 s on 4 vCPUs (Intel Xeon).", "Our DFT code, r²SCAN single point with independent-particle optics (3 atoms, 8×8×8 k-mesh, 1 k-point for the optics, 12 empty bands): 4 s on 4 vCPUs (Intel Xeon).", "Together these used 6.2 vCPU-minutes."]}}